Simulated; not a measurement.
{"formula": "AgCuSe", "space_group": "Cm", "property": "band gap", "method": {"name": "HSE06, without phonons or spin–orbit coupling, but for the values that name the coupling", "program": "dft", "known_error": "In our tests on 80 compounds of Cu or Ag, HSE06 missed the measured gap by 0.35 eV on average, and was usually too narrow."}, "notes": ["HSE06's band edges were sought on its k-mesh, at points where the ground state's bands lie at or near their edges, and where its own levels pointed to a narrower gap. So a place that symmetry doesn't fix is usually taken from those bands, and is only rough.", "Coordinates of k are in the reciprocal axes of the conventional cell."], "values": {"band_gap_eV": 1.08, "gap_type": "indirect, but nearly direct", "valence_top_at": "near k = (0.57, 0, 0.14)", "conduction_bottom_at": "Γ", "least_direct_gap_eV": 1.09, "least_direct_gap_at": "Γ", "band_gap_with_spin_orbit_eV": 1.07}, "structure": {"cell": {"a": 8.684, "b": 4.201, "c": 7.706, "beta": 120.92}, "sites": [["Ag", "2a", 0, 0, 0], ["Ag", "2a", 0.2197, 0, 0.8228], ["Cu", "2a", 0.4972, 0, 0.7479], ["Cu", "2a", 0.7098, 0, 0.5901], ["Se", "2a", 0.2161, 0, 0.464], ["Se", "2a", 0.7366, 0, 0.0749]], "relaxed_in": "r²SCAN+rVV10", "starting_structure": "a calculated one from the Alexandria database"}, "ground_state": {"method": "r²SCAN+rVV10", "program": "dft", "energy_above_hull_meV_per_atom": 64, "band_gap_eV": 0.49, "magnetic_order": "none"}, "notes_on_the_results": {"notes": ["The gap with spin–orbit coupling is HSE06's, less the 0.01 eV that the coupling takes from the gap in r²SCAN on this structure.", "The remaining notes are on the crystal's structure and ground state.", "Another structure of this formula, one from Alexandria in space group C2/m, lies 41 meV per atom below the crystal."]}, "run_times": {"this_property": ["HSE06 single point with band energies (6 atoms, 162 k-points, bands at 6 k-points): 31 s on 16 vCPUs (AMD EPYC).", "r²SCAN single point, 2 runs (6 atoms): 10 s (81 k-points) and 23 s (324 k-points) on 4 vCPUs (AMD EPYC).", "r²SCAN single point with band energies (6 atoms, 200 k-points, bands at 312 k-points): 13 s on 16 vCPUs (AMD EPYC).", "r²SCAN single point with band energies (6 atoms, 200 k-points, bands at 40 k-points): 19 s on 4 vCPUs (AMD EPYC).", "r²SCAN+SOC single point with band energies (6 atoms, 120 k-points, with a search for the band edges over many further k-points): 18 s on 16 vCPUs (AMD EPYC).", "Together these used 20 vCPU-minutes.", "Of these, the runs added for a study of the band edges with spin–orbit coupling (methods run: r²SCAN, r²SCAN+SOC) used 12 vCPU-minutes.", "A calculation may also rest on runs that weren't added for it."]}}